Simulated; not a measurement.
{"formula": "Au3Sb", "space_group": "Pmmn", "property": "band gap", "method": {"name": "HSE06, without phonons or spin–orbit coupling, but for the values that name the coupling", "program": "dft", "known_error": "In our tests HSE06 closed several narrow gaps, of up to 0.3 eV, and an optical one of 0.75 eV. A zero can also be false where the real crystal has a lower symmetry."}, "caution": "The crystal's structure or ground state is in some doubt; see the notes after the results.", "values": {"band_gap_eV": 0.0, "band_gap_with_spin_orbit_eV": 0.0}, "structure": {"origin_choice": 2, "cell": {"a": 3.82, "b": 5.659, "c": 7.6}, "sites": [["Au", "2a", 0.25, 0.25, 0.1548], ["Au", "4e", 0.25, 0.0018, 0.6317], ["Sb", "2b", 0.25, 0.75, 0.1244]], "relaxed_in": "r²SCAN", "starting_structure": "a calculated one from the Alexandria database"}, "ground_state": {"method": "r²SCAN", "program": "dft", "energy_above_hull_meV_per_atom": 88, "band_gap_eV": 0.0, "band_gap_with_spin_orbit_eV": 0.0, "magnetic_order": "none"}, "notes_on_the_results": {"notes": ["When HSE06 is made self-consistent with spin–orbit coupling, there is still no gap.", "The remaining notes are on the crystal's structure and ground state.", "The crystal's relaxation moved far from the starting structure.", "Another structure of this formula, one from Alexandria in space group Pnma, lies 18 meV per atom below the crystal."]}, "run_times": {"this_property": ["HSE06 single point with band energies (8 atoms, 108 k-points, bands at 8 k-points): 39 s on 16 vCPUs (Intel Xeon).", "r²SCAN+SOC single point with band energies (8 atoms, 144 k-points, with a search for the band edges over many further k-points): 18 s on 16 vCPUs (Intel Xeon).", "HSE06+SOC single point with band energies (8 atoms, 108 k-points, bands at 4 k-points): 3.9 min on 32 vCPUs (Intel Xeon).", "Together these used 2.3 vCPU-hours."]}}